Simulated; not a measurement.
{"formula": "Ba5(BO3)3F", "space_group": "Pnma", "property": "phonon spectrum", "method": {"name": "harmonic phonons by finite displacements in r²SCAN", "program": "The DFT code for the forces and phonopy 4.13 for the interpolation, with our own scripts for the force constants and sums", "known_error": "In our tests of r²SCAN on insulators without moments, the highest optical frequency at Γ, without any longitudinal shift, was typically 1.3% from the measured one (91 crystals) and the entropy at 298 K 1.2% (62), with nine in ten within about 6 and 4%, but one soft polar mode was 30% too low."}, "notes": ["The force constants are from frozen waves at 8 distinct wavevectors, on a superlattice that is at least 15 Å across.", "The LO–TO splitting is from Born charges and ε∞ found by perturbation theory with r²SCAN.", "The optical frequencies at Γ are without the shift of the longitudinal modes.", "The sums over the modes are given whether or not the crystal survives to each temperature, and leave out anharmonicity and thermal expansion.", "An instability between the calculated wavevectors could be missed, as could a weak one to a uniform strain.", "The Debye temperature is that of a Debye spectrum with the same mean frequency, and can lie far from the usual one, which rests on the sound waves.", "The dispersion's lines are in the reciprocal axes of the conventional cell, and run from Γ up to the wave that doubles the primitive cell. A point with * is interpolated, which is least sure for the lowest branches, and can make a real mode imaginary. At ζ = 0 the longitudinal modes have their shift for that direction. Only the lowest and the highest modes are listed, and … stands for the rest.", "Wavevectors q are in the reciprocal axes of the conventional cell.", "The remaining notes are on the crystal's structure and ground state.", "The gap in r²SCAN is typically 20 to 30% too narrow, by our tests."], "values": {"has_imaginary_modes": false, "highest_frequency_cm-1": 1311, "optical_frequencies_at_gamma_cm-1": [23, 34, 39, 42, 47, 59, 59, 60, 60, 63, 66, 73, 73, 73, 74, 74, 75, 75, 79, 79, 80, 81, 82, 82, 83, 86, 87, 88, 88, 89, 90, 92, 92, 93, 93, 97, 98, 102, 102, 103, 105, 106, 108, 111, 112, 112, 116, 119, 120, 123, 129, 131, 135, 138, 144, 146, 146, 146, 148, 148, 150, 150, 152, 152, 153, 156, 158, 159, 161, 163, 164, 165, 165, 167, 170, 170, 170, 172, 175, 176, 177, 179, 180, 181, 182, 182, 183, 184, 184, 186, 189, 191, 192, 192, 194, 197, 199, 200, 200, 201, 201, 202, 206, 206, 206, 209, 212, 212, 214, 214, 215, 216, 216, 217, 219, 220, 223, 225, 230, 233, 233, 238, 239, 239, 239, 244, 247, 249, 250, 251, 257, 262, 262, 270, 276, 280, 282, 282, 291, 296, 305, 567, 567, 568, 570, 572, 573, 573, 573, 575, 575, 576, 578, 578, 578, 578, 579, 584, 584, 584, 585, 586, 588, 591, 592, 756, 756, 757, 758, 770, 770, 772, 772, 783, 783, 784, 790, 907, 907, 907, 908, 910, 910, 910, 910, 914, 914, 917, 918, 1203, 1203, 1204, 1205, 1206, 1207, 1212, 1214, 1224, 1225, 1225, 1225, 1228, 1241, 1244, 1246, 1248, 1252, 1253, 1257, 1258, 1261, 1271, 1296], "highest_longitudinal_frequency_at_gamma_cm-1": 1311, "frequencies_at_zone_boundary_cm-1": {"q = (0, 1/2, 0)": [19, 19, 24, 24, 41, 41, 49, 49, 53, 53, 59, 59, 66, 66, 67, 67, 73, 73, 76, 76, 77, 77, 80, 80, 82, 82, 84, 84, 85, 85, 86, 86, 90, 90, 91, 91, 96, 96, 99, 99, 101, 101, 102, 102, 110, 110, 114, 114, 116, 116, 116, 116, 130, 130, 131, 131, 137, 137, 144, 144, 146, 146, 151, 151, 155, 155, 155, 155, 158, 158, 160, 160, 163, 163, 165, 165, 170, 170, 172, 172, 174, 174, 178, 178, 180, 180, 180, 180, 183, 183, 185, 185, 188, 188, 194, 194, 196, 196, 198, 198, 200, 200, 202, 202, 205, 205, 206, 206, 212, 212, 214, 214, 216, 216, 218, 218, 221, 221, 222, 222, 230, 230, 234, 234, 236, 236, 245, 245, 246, 246, 251, 251, 262, 262, 267, 267, 273, 273, 287, 287, 289, 289, 311, 311, 567, 567, 569, 569, 571, 571, 573, 573, 577, 577, 577, 577, 577, 577, 581, 581, 582, 582, 585, 585, 589, 589, 590, 590, 756, 756, 757, 757, 770, 770, 772, 772, 783, 783, 791, 791, 907, 907, 908, 908, 910, 910, 910, 910, 914, 914, 918, 918, 1203, 1203, 1204, 1204, 1207, 1207, 1212, 1212, 1225, 1225, 1225, 1225, 1234, 1234, 1247, 1247, 1252, 1252, 1258, 1258, 1265, 1265, 1294, 1294], "q = (0, 0, 1/2)": [27, 27, 33, 33, 47, 47, 50, 50, 59, 59, 65, 65, 66, 66, 69, 69, 69, 69, 74, 74, 78, 78, 79, 79, 80, 80, 81, 81, 83, 83, 86, 86, 90, 90, 92, 92, 94, 94, 101, 101, 104, 104, 105, 105, 107, 107, 110, 110, 111, 111, 119, 119, 122, 122, 128, 128, 143, 143, 144, 144, 145, 145, 148, 148, 150, 150, 153, 153, 157, 157, 159, 159, 166, 166, 169, 169, 169, 169, 172, 172, 173, 173, 177, 177, 181, 181, 183, 183, 184, 184, 184, 184, 185, 185, 190, 190, 192, 192, 195, 195, 199, 199, 204, 204, 205, 205, 210, 210, 211, 211, 215, 215, 217, 217, 218, 218, 220, 220, 224, 224, 227, 227, 235, 235, 237, 237, 242, 242, 245, 245, 253, 253, 259, 259, 265, 265, 276, 276, 281, 281, 303, 303, 312, 312, 567, 567, 569, 569, 571, 571, 572, 572, 575, 575, 576, 576, 579, 579, 579, 579, 584, 584, 585, 585, 587, 587, 594, 594, 756, 756, 758, 758, 771, 771, 771, 771, 783, 783, 786, 786, 907, 907, 907, 907, 910, 910, 910, 910, 914, 914, 918, 918, 1204, 1204, 1204, 1204, 1217, 1217, 1219, 1219, 1222, 1222, 1232, 1232, 1236, 1236, 1245, 1245, 1253, 1253, 1256, 1256, 1274, 1274, 1290, 1290], "q = (0, 1/2, 1/2)": [31, 31, 40, 40, 46, 46, 47, 47, 56, 56, 63, 63, 68, 68, 70, 70, 73, 73, 73, 73, 75, 75, 78, 78, 81, 81, 82, 82, 84, 84, 85, 85, 92, 92, 97, 97, 97, 97, 98, 98, 101, 101, 104, 104, 104, 104, 110, 110, 112, 112, 116, 116, 122, 122, 132, 132, 141, 141, 143, 143, 145, 145, 146, 146, 153, 153, 153, 153, 155, 155, 162, 162, 166, 166, 170, 170, 172, 172, 172, 172, 175, 175, 177, 177, 177, 177, 182, 182, 183, 183, 184, 184, 188, 188, 189, 189, 192, 192, 193, 193, 199, 199, 202, 202, 207, 207, 208, 208, 214, 214, 216, 216, 217, 217, 218, 218, 221, 221, 222, 222, 225, 225, 231, 231, 238, 238, 242, 242, 247, 247, 257, 257, 262, 262, 263, 263, 276, 276, 276, 276, 307, 307, 310, 310, 567, 567, 569, 569, 570, 570, 573, 573, 574, 574, 577, 577, 578, 578, 581, 581, 581, 581, 584, 584, 590, 590, 592, 592, 756, 756, 757, 757, 771, 771, 771, 771, 783, 783, 787, 787, 907, 907, 907, 907, 910, 910, 910, 910, 914, 914, 918, 918, 1204, 1204, 1204, 1204, 1216, 1216, 1219, 1219, 1222, 1222, 1229, 1229, 1238, 1238, 1246, 1246, 1253, 1253, 1256, 1256, 1280, 1280, 1280, 1280], "q = (1/2, 0, 1/2)": [33, 33, 44, 44, 53, 53, 59, 59, 61, 61, 62, 62, 68, 68, 71, 71, 74, 74, 74, 74, 80, 80, 80, 80, 82, 82, 83, 83, 85, 85, 88, 88, 90, 90, 95, 95, 97, 97, 98, 98, 106, 106, 106, 106, 115, 115, 116, 116, 119, 119, 120, 120, 124, 124, 127, 127, 127, 127, 128, 128, 150, 150, 153, 153, 153, 153, 156, 156, 156, 156, 159, 159, 163, 163, 163, 163, 172, 172, 172, 172, 172, 172, 174, 174, 178, 178, 180, 180, 182, 182, 183, 183, 187, 187, 191, 191, 193, 193, 195, 195, 198, 198, 199, 199, 202, 202, 208, 208, 213, 213, 215, 215, 216, 216, 218, 218, 221, 221, 222, 222, 229, 229, 229, 229, 236, 236, 246, 246, 246, 246, 268, 268, 270, 270, 276, 276, 278, 278, 285, 285, 287, 287, 293, 293, 568, 568, 572, 572, 572, 572, 574, 574, 574, 574, 578, 578, 578, 578, 578, 578, 582, 582, 584, 584, 587, 587, 593, 593, 757, 757, 759, 759, 771, 771, 772, 772, 784, 784, 784, 784, 908, 908, 909, 909, 909, 909, 909, 909, 914, 914, 914, 914, 1209, 1209, 1213, 1213, 1216, 1216, 1217, 1217, 1219, 1219, 1223, 1223, 1226, 1226, 1229, 1229, 1251, 1251, 1264, 1264, 1282, 1282, 1287, 1287], "q = (1/2, 0, 0)": [35, 35, 45, 45, 50, 50, 54, 54, 57, 57, 59, 59, 66, 66, 67, 67, 70, 70, 74, 74, 76, 76, 80, 80, 83, 83, 86, 86, 88, 88, 90, 90, 95, 95, 96, 96, 99, 99, 103, 103, 104, 104, 105, 105, 109, 109, 111, 111, 112, 112, 121, 121, 126, 126, 129, 129, 132, 132, 137, 137, 149, 149, 151, 151, 153, 153, 155, 155, 159, 159, 162, 162, 162, 162, 164, 164, 171, 171, 172, 172, 175, 175, 176, 176, 180, 180, 180, 180, 182, 182, 186, 186, 189, 189, 189, 189, 196, 196, 197, 197, 198, 198, 200, 200, 205, 205, 208, 208, 210, 210, 214, 214, 214, 214, 215, 215, 216, 216, 222, 222, 224, 224, 227, 227, 242, 242, 246, 246, 253, 253, 265, 265, 266, 266, 274, 274, 279, 279, 283, 283, 286, 286, 295, 295, 568, 568, 571, 571, 573, 573, 573, 573, 575, 575, 578, 578, 579, 579, 581, 581, 582, 582, 582, 582, 588, 588, 590, 590, 757, 757, 760, 760, 771, 771, 772, 772, 784, 784, 785, 785, 908, 908, 909, 909, 909, 909, 910, 910, 914, 914, 914, 914, 1203, 1203, 1205, 1205, 1214, 1214, 1216, 1216, 1218, 1218, 1226, 1226, 1233, 1233, 1235, 1235, 1246, 1246, 1258, 1258, 1282, 1282, 1290, 1290], "q = (1/2, 1/2, 1/2)": [44, 44, 44, 44, 57, 57, 57, 57, 61, 61, 61, 61, 66, 66, 66, 66, 73, 73, 73, 73, 79, 79, 79, 79, 83, 83, 83, 83, 90, 90, 90, 90, 93, 93, 93, 93, 99, 99, 99, 99, 105, 105, 105, 105, 113, 113, 113, 113, 120, 120, 120, 120, 122, 122, 122, 122, 130, 130, 130, 130, 151, 151, 151, 151, 155, 155, 155, 155, 157, 157, 157, 157, 163, 163, 163, 163, 171, 171, 171, 171, 174, 174, 174, 174, 178, 178, 178, 178, 184, 184, 184, 184, 189, 189, 189, 189, 195, 195, 195, 195, 199, 199, 199, 199, 205, 205, 205, 205, 214, 214, 214, 214, 219, 219, 219, 219, 221, 221, 221, 221, 228, 228, 228, 228, 239, 239, 239, 239, 259, 259, 259, 259, 272, 272, 272, 272, 282, 282, 282, 282, 291, 291, 291, 291, 569, 569, 569, 569, 574, 574, 574, 574, 576, 576, 576, 576, 578, 578, 578, 578, 582, 582, 582, 582, 591, 591, 591, 591, 758, 758, 758, 758, 772, 772, 772, 772, 784, 784, 784, 784, 908, 908, 908, 908, 909, 909, 909, 909, 914, 914, 914, 914, 1210, 1210, 1210, 1210, 1216, 1216, 1216, 1216, 1221, 1221, 1221, 1221, 1227, 1227, 1227, 1227, 1258, 1258, 1258, 1258, 1284, 1284, 1284, 1284], "q = (1/2, 1/2, 0)": [44, 44, 44, 44, 50, 50, 50, 50, 59, 59, 59, 59, 66, 66, 66, 66, 72, 72, 72, 72, 77, 77, 77, 77, 85, 85, 85, 85, 90, 90, 90, 90, 95, 95, 95, 95, 100, 100, 100, 100, 104, 104, 104, 104, 111, 111, 111, 111, 116, 116, 116, 116, 127, 127, 127, 127, 133, 133, 133, 133, 151, 151, 151, 151, 154, 154, 154, 154, 159, 159, 159, 159, 164, 164, 164, 164, 172, 172, 172, 172, 177, 177, 177, 177, 180, 180, 180, 180, 183, 183, 183, 183, 190, 190, 190, 190, 195, 195, 195, 195, 201, 201, 201, 201, 206, 206, 206, 206, 213, 213, 213, 213, 215, 215, 215, 215, 219, 219, 219, 219, 224, 224, 224, 224, 244, 244, 244, 244, 260, 260, 260, 260, 269, 269, 269, 269, 281, 281, 281, 281, 292, 292, 292, 292, 570, 570, 570, 570, 572, 572, 572, 572, 576, 576, 576, 576, 580, 580, 580, 580, 582, 582, 582, 582, 589, 589, 589, 589, 758, 758, 758, 758, 772, 772, 772, 772, 785, 785, 785, 785, 908, 908, 908, 908, 909, 909, 909, 909, 914, 914, 914, 914, 1204, 1204, 1204, 1204, 1215, 1215, 1215, 1215, 1222, 1222, 1222, 1222, 1234, 1234, 1234, 1234, 1254, 1254, 1254, 1254, 1285, 1285, 1285, 1285]}, "dispersion_cm-1": {"(ζ, 0, 0)": {"ζ = 0": [0, 0, 0, 23, 34, 39, 42, 47, 59, 59, 60, 61, 63, 65, 73, 73, 73, "…", 1258, 1261, 1265, 1289, 1311], "ζ = 1/4*": [22, 24, 29, 37, 39, 47, 48, 52, 59, 59, 61, 62, 64, 65, 66, "…", 1265, 1270, 1274, 1286, 1303], "ζ = 1/2": [35, 35, 45, 45, 50, 50, 54, 54, 57, 57, 59, 59, 66, 66, 67, 67, 70, 70, 74, 74, 76, 76, 80, 80, 83, 83, 86, 86, 88, 88, "…", 1235, 1235, 1246, 1246, 1258, 1258, 1282, 1282, 1290, 1290]}, "(0, ζ, 0)": {"ζ = 0": [0, 0, 0, 23, 34, 39, 42, 48, 59, 59, 60, 61, 63, 65, 73, 73, 74, 74, "…", 1257, 1258, 1271, 1292, 1296], "ζ = 1/4*": [10, 12, 23, 24, 36, 37, 40, 49, 58, 58, 60, 62, 63, 67, 69, "…", 1258, 1259, 1270, 1293, 1296], "ζ = 1/2": [19, 19, 24, 24, 41, 41, 49, 49, 53, 53, 59, 59, 66, 66, 67, 67, 73, 73, 76, 76, 77, 77, 80, 80, 82, 82, 84, 84, 85, 85, "…", 1247, 1247, 1253, 1253, 1258, 1258, 1265, 1265, 1294, 1294]}, "(0, 0, ζ)": {"ζ = 0": [0, 0, 0, 23, 34, 39, 42, 47, 59, 59, 60, 61, 63, 65, 73, 73, 73, "…", 1258, 1261, 1271, 1296, 1298], "ζ = 1/4*": [14, 17, 30, 39, 42, 42, 43, 48, 51, 56, 59, 63, 65, 67, 68, 71, "…", 1257, 1259, 1277, 1291, 1296], "ζ = 1/2": [27, 27, 33, 33, 47, 47, 50, 50, 59, 59, 65, 65, 66, 66, 69, 69, 69, 69, 74, 74, 78, 78, 79, 79, 80, 80, 81, 81, 83, 83, "…", 1245, 1245, 1253, 1253, 1256, 1256, 1274, 1274, 1290, 1290]}}, "density_of_states": {"bin_width_cm-1": 100, "percent_of_modes": [18, 29, 19, 1, 0, 11, 0, 6, 0, 6, 0, 0, 11, 0]}, "mean_frequency_cm-1": 400, "mean_frequency_by_element_cm-1": {"Ba": 104, "B": 888, "O": 425, "F": 196}, "debye_temperature_of_the_mean_frequency_K": 767, "widest_gap_cm-1": 285, "branch_groups": [{"branches": 144, "range_cm-1": [0, 324], "kinetic_energy_percent": {"O": 46, "Ba": 42}}, {"branches": 24, "range_cm-1": [567, 594], "kinetic_energy_percent": {"O": 92}}, {"branches": 8, "range_cm-1": [756, 772], "kinetic_energy_percent": {"B": 80, "O": 20}}, {"branches": 4, "range_cm-1": [783, 792], "kinetic_energy_percent": {"B": 83, "O": 17}}, {"branches": 12, "range_cm-1": [907, 918], "kinetic_energy_percent": {"O": 100}}, {"branches": 24, "range_cm-1": [1203, 1311], "kinetic_energy_percent": {"B": 74, "O": 26}}], "zero_point_energy_meV_per_atom": 74.4, "vibrational_free_energy_meV_per_atom": {"50 K": 74, "100 K": 71, "200 K": 57, "298 K": 35, "600 K": -66, "1000 K": -253}, "vibrational_entropy_J_per_K_mol_atoms": {"50 K": 2.9, "100 K": 8.5, "200 K": 17.8, "298 K": 24.7, "600 K": 38.9, "1000 K": 50.7}, "isochoric_heat_capacity_J_per_K_mol_atoms": {"50 K": 5.3, "100 K": 11.0, "200 K": 15.8, "298 K": 18.3, "600 K": 22.2, "1000 K": 23.8}, "isochoric_specific_heat_at_298_K_J_per_g_K": 0.374, "mean_on_site_force_constant_N_per_m": {"Ba": 109, "B": 601, "O": 269, "F": 47}, "rms_displacement_along_one_axis_at_298_K_Å": {"Ba": 0.099, "B": 0.093, "O": 0.117, "F": 0.144}, "rms_displacement_along_one_axis_at_0_K_Å": {"Ba": 0.038, "B": 0.055, "O": 0.066, "F": 0.074}, "rms_displacement_by_axis_at_298_K_Å": {"Ba": {"a": 0.103, "b": 0.1, "c": 0.094}, "B": {"a": 0.094, "b": 0.096, "c": 0.089}, "O": {"a": 0.117, "b": 0.126, "c": 0.107}, "F": {"a": 0.17, "b": 0.141, "c": 0.115}}}, "structure": {"cell": {"a": 7.634, "b": 14.835, "c": 10.304}, "sites": [["Ba", "4c", 0.2125, 0.25, 0.021], ["Ba", "8d", 0.0258, 0.6103, 0.2525], ["Ba", "8d", 0.2463, 0.1194, 0.3739], ["B", "4c", 0.2212, 0.25, 0.6145], ["B", "8d", 0.1986, 0.0403, 0.0602], ["O", "4c", 0.067, 0.25, 0.5452], ["O", "4c", 0.2194, 0.25, 0.7493], ["O", "4c", 0.3801, 0.25, 0.5507], ["O", "8d", 0.0919, 0.0892, 0.1429], ["O", "8d", 0.2211, 0.0374, 0.6048], ["O", "8d", 0.2252, 0.0681, 0.9332], ["F", "4c", 0.3958, 0.25, 0.2356]], "relaxed_in": "r²SCAN", "starting_structure": "a measured one from the Crystallography Open Database"}, "ground_state": {"method": "r²SCAN", "program": "dft", "energy_above_hull_meV_per_atom": 0, "magnetic_order": "none"}, "notes_on_the_results": {"notes": ["The zone's boundary is listed only where a wave doubles the cell. The softest mode there has 76% of its kinetic energy on Ba and 17% on O, and moves the atoms mostly along c."]}, "run_times": {"this_property": ["r²SCAN single point, 261 runs: from 22 s (72 atoms, 16 k-points) to 4.5 min (144 atoms, 8 k-points) on 16 vCPUs, summing to 6.4 h.", "r²SCAN DFPT permittivity and Born charges with their ground state (72 atoms, 12 k-points, further k-points of its own for the field's response): 64 s on 16 vCPUs (AMD EPYC).", "phonopy, phonon spectrum and thermal properties from given force constants (72 atoms): 17 s on 4 vCPUs (AMD EPYC).", "phonopy, phonon density of states from given force constants (72 atoms): 5 s on 4 vCPUs (AMD EPYC).", "phonopy, phonon dispersion from given force constants (72 atoms): 4 s on 4 vCPUs (AMD EPYC).", "Together these used 102 vCPU-hours."]}}